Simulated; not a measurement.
{"formula": "Ca3InN3", "space_group": "Cmcm", "property": "surface energy and band edges", "of": {"face": "(1 1 1)", "termination": "Ca, with CaN at 0.13 Å beneath it as cut"}, "method": {"name": "r²SCAN on a slab, with HSE06 for the band edges that are marked so", "program": "dft", "known_error": "In our tests on ten faces, ionisation energies were on average 0.4 eV off in HSE06 and 0.8 in r²SCAN, and up to 1.1 and 1.7 too low (MgO), and seven faces' affinities 0.3 and 0.4 eV off on average, and up to 0.9 and 1.2; the surface energy is untested."}, "notes": ["The band edges are the crystal's own, and leave out the face's states in the gap.", "The cut breaks 17.0 Ca–N (2.52 to 2.55 Å) bonds per nm², for the two new faces together.", "The slab is bare and stoichiometric. A learned potential (PET-OMat) chose its cut and starting positions, from which r²SCAN relaxed it, with its middle held. A reconstruction may have been missed."], "caution": "The crystal's structure or ground state is in some doubt; see the notes after the results.", "values": {"surface_energy_J_per_m2": 1.15, "ionisation_energy_eV": 2.77, "electron_affinity_eV": 2.35, "ionisation_energy_hse06_eV": 3.14, "electron_affinity_hse06_eV": 2.19, "gap_at_face_eV": 0.25, "filled_surface_states_above_valence_top_eV": 0.17, "tensile_surface_stress_averaged_over_directions_N_per_m": -1.0, "outer_atoms_move_out_from_slab_middle_A": {"Ca": -0.26}}, "structure": {"cell": {"a": 9.132, "b": 10.407, "c": 5.031}, "sites": [["Ca", "4c", 0, 0.1026, 0.25], ["Ca", "8g", 0.2464, 0.3791, 0.25], ["In", "4c", 0, 0.6707, 0.25], ["N", "4c", 0, 0.881, 0.25], ["N", "8g", 0.2227, 0.6233, 0.25]], "relaxed_in": "r²SCAN", "starting_structure": "a calculated one from the Open Quantum Materials Database", "slab": {"atoms": 70, "thickness_A": 20.3, "surface_cell": {"a": 6.92, "b": 8.56, "gamma": 84.0}}}, "ground_state": {"method": "r²SCAN", "program": "dft", "energy_above_hull_meV_per_atom": 57, "magnetic_order": "none"}, "notes_on_the_results": {"notes": ["The remaining notes are on the crystal's structure and ground state.", "In r²SCAN, a gap as narrow as this crystal's is often half the real one, or less."]}, "run_times": {"this_property": ["The learned potential PET-OMat, first guess at the structure, which DFT may not use (14 atoms): 13 s on 4 vCPUs (AMD EPYC).", "The learned potential PET-OMat, screening and relaxations of candidate slabs, 3 runs (at most 128 atoms): from 46 s (1 face) to 5.6 min (12 faces) on 16 vCPUs (AMD EPYC), summing to 7.5 min.", "r²SCAN relaxation in a fixed cell, 8 runs (cell with vacuum): from 12 s (28 atoms, 15 k-points, 5 steps) to 66 s (70 atoms, 12 k-points, 4 steps) on 16 vCPUs, summing to 3.7 min.", "r²SCAN single point, 7 runs: from 11 s (14 atoms, 175 k-points) to 70 s (28 atoms, 24 k-points, cell with vacuum) on 4 vCPUs, summing to 4.3 min.", "r²SCAN single point, 8 runs (cell with vacuum): from 11 s (42 atoms, 9 k-points) to 54 s (70 atoms, 20 k-points) on 16 vCPUs, summing to 3.5 min.", "r²SCAN single point with band energies, 4 runs (cell with vacuum): from 38 s (42 atoms, 24 k-points, bands at 18 k-points) to 1.8 min (70 atoms, 20 k-points, bands at 20 k-points) on 16 vCPUs, summing to 3.8 min.", "r²SCAN single point with band energies, 2 runs (14 atoms, bands at 1 k-point): 15 s (64 k-points) and 17 s (90 k-points) on 4 vCPUs (Intel Xeon).", "HSE06 single point (14 atoms, 64 k-points): 18 s on 16 vCPUs (AMD EPYC).", "HSE06 single point, 4 runs (cell with vacuum): from 34 s (28 atoms, 8 k-points) to 59 s (42 atoms, 9 k-points) on 16 vCPUs (AMD EPYC), summing to 3.5 min.", "Together these used 6.3 vCPU-hours.", "These runs were for 4 cuts of its faces together."]}}